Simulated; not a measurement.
{"material": "CoSi₂ on 6H-SiC(000-1)", "family": "contacts to silicon carbide", "design": {"semiconductor": "6H-SiC", "face": "(000-1)", "contact": "CoSi2"}, "name": "CoSi₂ on 6H-SiC(000-1)", "semiconductor": "6H-SiC", "semiconductor_face": "(000-1)", "contact": "CoSi2", "contact_structure": "fluorite type", "contact_space_group": "Fm-3m", "spin": "none, so any magnetic order is left out", "terminating_element": null, "segregated_element": null, "method": "Periodic cells of alternating semiconductor and contact, each with two interfaces and its own orientation of the contact, which takes the strain. The learned potential PET-MAD chose each cell's endings and arrangement. Our DFT code then relaxed all but the semiconductor's middle in r²SCAN (PAW, 480 eV). A barrier joins r²SCAN's Fermi level to the bulk's HSE06 band edges through the electrostatic potential in that middle, with spin–orbit coupling in the valence edge. It is the named face's, and the interface energy is the mean of that face's and the opposite one's. The interface energy is against the bulk semiconductor and the strained contact, whose strain energy is the learned potential's, at the chemical potentials given, which are in the middle of any range that is left free, and against the pure element for any added atoms. That with no reservoir has each cell at the potentials that favour it least, of those that the two crystals allow. A relaxation has settled once its forces are under 0.12 eV/Å and the next step promises under 0.03 eV, or once they are under 0.35 eV/Å and two steps have gained under 0.03 eV.", "check_against_measurements": {"summary": "This method failed its comparison with measurements on such contacts. Against 8 published barriers of cleanly laid or reacted contacts on bare 6H-SiC, it was 0.39 eV off (root mean square), and 0.18 eV too high on average. Seven more, on oxygen-covered 3C-SiC, were 0.71 eV too low. Over all 15, the difference between two contacts was 0.51 eV off, which is worse than the 0.41 eV of predicting none, and had the right sign in only 12 of 23 pairs that differ by 0.2 eV or more. Most compounds, and interface energies, are unchecked. The calculated gaps are 0.11 to 0.14 eV under the measured ones in Hara's thesis (Kyoto University). So these values are this method's, and aren't known to be a real contact's.", "properties": {}}, "notes": ["with one cell, the barrier is that of the arrangement found, and another search could give a different one", "on this polar face the barrier is rough, as the potential's slope in the semiconductor's middle is followed in a straight line to the face", "every interface is clean and at 0 K; the search lets the outer 3 to 4 Å of each crystal mix, which for a reactive metal can take up most or all of the contact, as that may be only 11 Å thick", "the search is short and can miss the lowest arrangement, and the barriers have no image lowering or band bending", "the k-mesh is shifted to leave out the zone's centre, so states at a band's very edge aren't sampled; a negative barrier means that the Fermi level lies in the band, and its size is rough", "VASP supplied the band edges' small steps from the k-mesh to the true extrema, and the spin–orbit shift", "the search could add or remove outer atoms, so the element that meets the contact needn't be the one that usually ends this face"], "electron_barrier_eV": 1.12, "hole_barrier_eV": 1.79, "hse06_band_gap_eV": 2.91, "interface_energy_J_per_m2": 1.64, "interface_energy_with_no_reservoir_J_per_m2": 1.71, "values_are": "means over the cells", "cells_without_a_result": 0, "barrier_standard_error_eV": 0.27, "barrier_standard_error_is": "from the 0.27 eV by which such a contact's cells usually scatter", "chemical_potentials_against_the_elements_eV": {"Si": -0.31, "C": -0.4, "Co": -0.62}, "cells": [{"contact_face": "(100)", "contact_strains_percent": [0.3, -3.5], "area_angstrom2": 41.0, "formula": "C40Co18Si75", "electron_barrier_eV": 1.12, "hole_barrier_eV": 1.79, "interface_energy_J_per_m2": 1.64, "rough_electron_barrier_at_the_opposite_face_eV": 0.95, "k_mesh": [6, 4, 1], "largest_force_eV_per_angstrom": 0.117, "relaxation_settled": true, "thickest_mixed_layer_angstrom": 0.0, "contact_atoms": 48, "contact_atoms_over_3.6_angstrom_from_the_semiconductors": 30, "structure_from_the_learned_potential": {"lattice_angstrom": [[4.615, 2.664, 0.0], [-6.153, 5.329, 0.0], [-1.218, 1.042, 36.283]], "species": ["Co", "Co", "Co", "Si", "Si", "Si", "Si", "Si", "Si", "Co", "Si", "Si", "Si", "Si", "Si", "C", "C", "C", "C", "C", "Si", "Si", "Si", "Si", "Si", "C", "C", "C", "C", "C", "Si", "Si", "Si", "Si", "Si", "C", "C", "C", "C", "C", "Si", "Si", "Si", "Si", "Si", "C", "C", "C", "C", "C", "Si", "Si", "Si", "Si", "Si", "C", "C", "C", "C", "C", "Si", "Si", "Si", "Si", "Si", "C", "C", "C", "C", "C", "Si", "Si", "Si", "Si", "Si", "C", "C", "C", "C", "C", "Si", "Si", "Si", "Si", "Si", "C", "C", "C", "C", "C", "Si", "Si", "Si", "Si", "Si", "Co", "Co", "Co", "Co", "Co", "Si", "Si", "Si", "Si", "Si", "Si", "Co", "Co", "Co", "Si", "Si", "Si", "Si", "Si", "Si", "Co", "Co", "Co", "Si", "Si", "Si", "Si", "Si", "Si", "Co", "Co", "Co", "Si", "Si", "Si", "Si", "Si", "Si"], "cartesian_positions_angstrom": [[0.953, 2.334, -14.31], [-2.711, 3.307, -14.201], [-1.574, 6.666, -14.2], [0.378, 0.559, -13.066], [-0.874, 2.715, -13.069], [1.354, 4.133, -12.963], [2.712, 1.776, -12.964], [0.194, 6.458, -12.781], [-1.997, 4.939, -12.782], [3.208, 3.63, -11.737], [-4.611, 4.392, -10.445], [-1.581, 4.474, -10.445], [1.523, 4.446, -10.374], [-3.082, 7.092, -10.372], [0.009, 1.784, -10.284], [-4.607, 6.188, -9.796], [-0.023, 3.578, -9.797], [-3.076, 3.551, -9.774], [-1.542, 6.223, -9.773], [3.056, 3.543, -9.693], [-3.073, 3.554, -7.872], [-1.536, 6.222, -7.871], [-4.609, 6.208, -7.874], [-0.007, 3.565, -7.875], [3.076, 3.554, -7.839], [1.53, 2.661, -7.262], [-3.072, 5.329, -7.255], [0.002, 5.335, -7.256], [-1.533, 7.994, -7.249], [-1.537, 2.671, -7.25], [-3.074, 5.331, -5.348], [-1.537, 2.669, -5.346], [0.003, 5.331, -5.349], [0.004, -0.001, -5.346], [1.536, 2.664, -5.35], [1.54, 0.889, -4.724], [-3.076, 3.555, -4.723], [-1.536, 6.217, -4.723], [3.077, 3.553, -4.727], [0.001, 3.554, -4.724], [1.538, 0.888, -2.831], [-3.077, 3.553, -2.831], [-1.538, 6.217, -2.831], [3.077, 3.553, -2.831], [0.0, 3.553, -2.831], [0.0, 1.776, -2.204], [-4.615, 4.441, -2.204], [-3.077, 7.105, -2.204], [1.538, 4.441, -2.204], [-1.538, 4.441, -2.204], [0.0, 1.776, -0.317], [-4.615, 4.441, -0.317], [-3.077, 7.105, -0.317], [1.538, 4.441, -0.317], [-1.538, 4.441, -0.317], [-3.077, 5.329, 0.307], [-1.538, 2.664, 0.307], [0.0, 5.329, 0.307], [0.0, 0.0, 0.307], [1.538, 2.664, 0.307], [-3.077, 5.329, 2.2], [-1.538, 2.664, 2.2], [0.0, 5.329, 2.2], [0.0, 0.0, 2.2], [1.538, 2.664, 2.2], [0.0, 1.776, 2.831], [-4.615, 4.441, 2.831], [-3.077, 7.105, 2.831], [1.538, 4.441, 2.831], [-1.538, 4.441, 2.831], [-0.005, 1.775, 4.712], [-4.612, 4.441, 4.713], [-3.073, 7.106, 4.713], [1.54, 4.44, 4.731], [-1.54, 4.435, 4.711], [1.536, 0.893, 5.334], [-3.078, 3.562, 5.368], [-1.533, 6.21, 5.334], [3.086, 3.545, 5.37], [-0.009, 3.545, 5.346], [-1.523, 6.198, 7.206], [1.532, 0.906, 7.206], [-0.021, 3.536, 7.228], [-3.089, 3.567, 7.265], [3.086, 3.532, 7.268], [-0.0, 5.3, 7.85], [1.518, 2.673, 7.854], [-6.098, 5.283, 7.864], [-3.086, 5.395, 7.863], [-1.562, 2.65, 7.883], [-1.172, 7.623, 9.71], [-3.207, 5.821, 9.711], [0.198, 5.118, 9.725], [1.469, 2.932, 9.73], [-1.867, 2.49, 9.757], [-3.912, 4.238, 11.078], [3.263, 2.459, 11.087], [-0.336, 3.346, 11.108], [1.018, 1.18, 11.16], [-1.534, 5.598, 11.16], [-2.115, 3.754, 12.521], [-0.871, 1.599, 12.523], [0.296, 5.116, 12.558], [1.515, 3.007, 12.562], [-1.057, 7.376, 12.589], [-3.361, 6.032, 12.59], [-1.555, 5.574, 13.813], [0.984, 1.174, 13.814], [2.031, 4.713, 13.911], [1.509, 2.92, 15.244], [-1.051, 7.37, 15.216], [-2.067, 3.83, 15.244], [0.22, 5.152, 15.245], [-0.78, 1.599, 15.244], [-3.358, 6.038, 15.215], [-3.878, 4.274, 16.557], [-0.279, 3.376, 16.572], [3.314, 2.473, 16.557], [-0.796, 1.595, 17.926], [-3.356, 6.037, 17.939], [0.244, 5.152, 17.934], [-2.078, 3.812, 17.926], [1.522, 2.934, 17.935], [-1.048, 7.369, 17.939], [-1.557, 5.578, 19.288], [2.034, 4.707, 19.318], [0.992, 1.163, 19.289], [1.556, 2.919, 20.652], [-1.051, 7.364, 20.608], [-2.098, 3.823, 20.64], [0.246, 5.181, 20.651], [-0.798, 1.564, 20.642], [-3.36, 6.03, 20.608]]}, "structure_relaxed_in_r2scan": {"lattice_angstrom": [[4.615, 2.664, 0.0], [-6.153, 5.329, 0.0], [-1.228, 1.056, 36.298]], "species": ["Co", "Co", "Co", "Si", "Si", "Si", "Si", "Si", "Si", "Co", "Si", "Si", "Si", "Si", "Si", "C", "C", "C", "C", "C", "Si", "Si", "Si", "Si", "Si", "C", "C", "C", "C", "C", "Si", "Si", "Si", "Si", "Si", "C", "C", "C", "C", "C", "Si", "Si", "Si", "Si", "Si", "C", "C", "C", "C", "C", "Si", "Si", "Si", "Si", "Si", "C", "C", "C", "C", "C", "Si", "Si", "Si", "Si", "Si", "C", "C", "C", "C", "C", "Si", "Si", "Si", "Si", "Si", "C", "C", "C", "C", "C", "Si", "Si", "Si", "Si", "Si", "C", "C", "C", "C", "C", "Si", "Si", "Si", "Si", "Si", "Co", "Co", "Co", "Co", "Co", "Si", "Si", "Si", "Si", "Si", "Si", "Co", "Co", "Co", "Si", "Si", "Si", "Si", "Si", "Si", "Co", "Co", "Co", "Si", "Si", "Si", "Si", "Si", "Si", "Co", "Co", "Co", "Si", "Si", "Si", "Si", "Si", "Si"], "cartesian_positions_angstrom": [[0.949, 2.326, -14.306], [-2.692, 3.291, -14.215], [-1.572, 6.682, -14.204], [0.39, 0.558, -13.044], [-0.866, 2.713, -13.058], [1.348, 4.138, -12.965], [2.717, 1.77, -12.967], [0.186, 6.418, -12.796], [-2.031, 4.937, -12.805], [3.197, 3.625, -11.727], [-4.609, 4.386, -10.457], [-1.588, 4.477, -10.46], [1.524, 4.453, -10.386], [-3.076, 7.093, -10.383], [0.013, 1.784, -10.307], [-4.604, 6.19, -9.786], [-0.022, 3.579, -9.79], [-3.073, 3.551, -9.756], [-1.54, 6.226, -9.758], [3.064, 3.549, -9.695], [-3.069, 3.554, -7.875], [-1.535, 6.226, -7.876], [-4.609, 6.208, -7.877], [-0.007, 3.566, -7.879], [3.076, 3.555, -7.848], [1.531, 2.663, -7.254], [-3.071, 5.331, -7.245], [0.003, 5.336, -7.246], [-1.535, 7.996, -7.239], [-1.536, 2.669, -7.238], [-3.076, 5.33, -5.353], [-1.538, 2.668, -5.35], [0.0, 5.33, -5.353], [0.003, 0.0, -5.35], [1.535, 2.663, -5.356], [1.539, 0.889, -4.718], [-3.077, 3.554, -4.718], [-1.538, 6.217, -4.718], [3.076, 3.552, -4.721], [0.001, 3.554, -4.718], [1.538, 0.888, -2.831], [-3.077, 3.553, -2.831], [-1.538, 6.217, -2.831], [3.077, 3.553, -2.831], [0.0, 3.553, -2.831], [0.0, 1.776, -2.204], [-4.615, 4.441, -2.204], [-3.077, 7.105, -2.204], [1.538, 4.441, -2.204], [-1.538, 4.441, -2.204], [0.0, 1.776, -0.317], [-4.615, 4.441, -0.317], [-3.077, 7.105, -0.317], [1.538, 4.441, -0.317], [-1.538, 4.441, -0.317], [-3.077, 5.329, 0.307], [-1.538, 2.664, 0.307], [0.0, 5.329, 0.307], [0.0, 0.0, 0.307], [1.538, 2.664, 0.307], [-3.077, 5.329, 2.2], [-1.538, 2.664, 2.2], [0.0, 5.329, 2.2], [0.0, 0.0, 2.2], [1.538, 2.664, 2.2], [0.0, 1.776, 2.831], [-4.615, 4.441, 2.831], [-3.077, 7.105, 2.831], [1.538, 4.441, 2.831], [-1.538, 4.441, 2.831], [-0.002, 1.774, 4.716], [-4.612, 4.44, 4.72], [-3.073, 7.104, 4.72], [1.539, 4.439, 4.738], [-1.54, 4.436, 4.716], [1.536, 0.892, 5.329], [-3.076, 3.562, 5.363], [-1.533, 6.209, 5.329], [3.088, 3.544, 5.363], [-0.01, 3.544, 5.336], [-1.522, 6.195, 7.21], [1.532, 0.905, 7.21], [-0.022, 3.534, 7.225], [-3.09, 3.561, 7.269], [3.082, 3.529, 7.269], [-0.002, 5.294, 7.837], [1.512, 2.67, 7.837], [-6.096, 5.277, 7.861], [-3.087, 5.395, 7.86], [-1.56, 2.646, 7.879], [-1.173, 7.616, 9.716], [-3.211, 5.819, 9.717], [0.212, 5.111, 9.721], [1.464, 2.943, 9.721], [-1.866, 2.466, 9.77], [-3.902, 4.226, 11.061], [3.257, 2.486, 11.062], [-0.344, 3.343, 11.11], [1.04, 1.185, 11.156], [-1.521, 5.622, 11.155], [-2.113, 3.756, 12.538], [-0.869, 1.604, 12.543], [0.3, 5.118, 12.562], [1.517, 3.01, 12.562], [-1.053, 7.38, 12.57], [-3.354, 6.038, 12.569], [-1.556, 5.585, 13.798], [0.997, 1.168, 13.799], [2.033, 4.714, 13.931], [1.512, 2.923, 15.246], [-1.05, 7.377, 15.222], [-2.076, 3.832, 15.244], [0.224, 5.16, 15.24], [-0.782, 1.597, 15.235], [-3.352, 6.042, 15.215], [-3.877, 4.28, 16.579], [-0.282, 3.376, 16.577], [3.315, 2.478, 16.578], [-0.8, 1.6, 17.945], [-3.363, 6.046, 17.954], [0.235, 5.155, 17.947], [-2.078, 3.815, 17.939], [1.516, 2.938, 17.944], [-1.049, 7.372, 17.943], [-1.56, 5.593, 19.301], [2.029, 4.71, 19.322], [0.996, 1.162, 19.306], [1.546, 2.929, 20.659], [-1.054, 7.375, 20.631], [-2.111, 3.827, 20.642], [0.244, 5.183, 20.655], [-0.809, 1.572, 20.65], [-3.355, 6.044, 20.629]]}}], "notes_on_the_results": {"notes": ["the search could add or remove atoms at the chemical potentials given, as if from a reservoir, and the interface energy includes what that gained; had the two crystals been their only source, with pure elements left over, the same cells would give 1.71 J/m², or less if those elements reacted in turn"]}, "run_times": ["structure search with the learned potential PET-MAD, 2 runs (118 to 133 atoms): 673 to 756 s each on 16 vCPUs (AMD EPYC).", "r²SCAN relaxation in our DFT code (133 atoms): 71 s on 16 vCPUs (AMD EPYC).", "r²SCAN single point in our DFT code (133 atoms): 750 s on 16 vCPUs (Intel Xeon)."]}